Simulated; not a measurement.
{"formula": "NaIr(SO4)2", "space_group": "C2/m", "property": "Bader charges", "method": {"name": "r²SCAN, with Bader's analysis of the density", "program": "our DFT code", "known_error": "In our tests on over 100 crystals, our DFT code's and VASP's mean charges of an element differed by 0.01 e in the median, and by about 0.3 e at most, in perchlorates, where our DFT code's match a calculation with all the electrons."}, "notes": ["Sites are numbered by element in the order of the structure's list, and are given only where an element's atoms differ by 0.05 e or more.", "A Bader charge is not an oxidation state: in a salt it's usually smaller, and in an alloy it also counts how the atoms share the space.", "Our own script averages the atoms' charges, and gives any maximum of the density on a bond between two like atoms of a non-metal or metalloid to those atoms.", "The values leave out spin–orbit coupling.", "The remaining notes are on the crystal's structure and ground state.", "In our tests on compounds of Rh, Ir, Pd, Pt or Au with oxygen or a halogen, the gap in r²SCAN was typically 30 to 50% narrower than HSE06's, which may itself be too wide."], "values": {"mean_charges_e": {"Na": 0.92, "Ir": 1.65, "S": 4.05, "O": -1.33}, "charges_of_unlike_sites_e": {"O1": -1.31, "O2": -1.4, "O3": -1.31}, "mean_basin_volumes_Å3": {"Na": 8.9, "Ir": 13.3, "S": 3.6, "O": 14.5}}, "structure": {"cell": {"a": 7.971, "b": 5.18, "c": 7.118, "beta": 91.95}, "sites": [["Na", "2a", 0, 0, 0], ["Ir", "2c", 0, 0, 0.5], ["S", "4i", 0.3615, 0, 0.7176], ["O", "4i", 0.2541, 0, 0.5435], ["O", "4i", 0.2769, 0, 0.8925], ["O", "8j", 0.0263, 0.2652, 0.2878]], "relaxed_in": "r²SCAN", "starting_structure": "a calculated one, made by putting other elements into a structure from the Materials Project or the Crystallography Open Database and relaxing it with the learned potential PET-OMat"}, "ground_state": {"method": "r²SCAN", "program": "our DFT code", "energy_above_hull_meV_per_atom": 0, "magnetic_order": "none"}, "run_times": {"this_property": ["Our DFT code, r²SCAN single point with Bader charges (12 atoms, 288 k-points): 20 s on 4 vCPUs (AMD EPYC)."]}}